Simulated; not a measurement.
{"formula": "La4Fe", "space_group": "Fdd2", "property": "magnetic moments under pressure", "method": {"name": "r²SCAN, from cells of slightly less and more volume with the shape and atoms relaxed, at 0 K", "program": "dft", "known_error": "In our tests of r²SCAN on three strongly magnetic metals, the net moment's fall with pressure was within 12% of the measured one in two of them, but three times too small in YFe₂, and in 29 crystals whose d ln m/d ln V was 1 or more, another meta-GGA found no magnetic order in half, and typically differed by a factor of two in the rest."}, "notes": ["The remaining notes are on the crystal's structure and ground state.", "r²SCAN puts the magnetic metals Cr, Fe and Co too low in energy beside many of their compounds, so one that has been made can seem unstable, most of all where that element is among its competing phases."], "caution": "Some of these results are doubtful; see the notes after them.", "values": {"log_moment_slope_with_log_volume": 5.19, "hydrostatic_bulk_modulus_GPa": 25.6}, "structure": {"cell": {"a": 13.012, "b": 13.633, "c": 7.788}, "sites": [["La", "16b", 0.103, 0.0784, 0], ["La", "16b", 0.1143, 0.0771, 0.5151], ["Fe", "8a", 0, 0, 0.6948]], "relaxed_in": "r²SCAN", "starting_structure": "a calculated one from the Alexandria database"}, "ground_state": {"method": "r²SCAN", "program": "dft", "energy_above_hull_meV_per_atom": 147, "magnetic_order": "ferromagnetic"}, "notes_on_the_results": {"notes": ["With 2% less and more volume (steps of 0.02 in ln V), and the shape and atoms relaxed, in the same magnetic order, the pressure changes by +0.53 and −0.49 GPa, which is a bulk modulus of 25.6 GPa. Each 1% of volume changes a by 0.39%, b by 0.34% and c by 0.27%.", "The integral of the spin density's size, which is 0.23 μB per atom, changes by −10.15% when squeezed and by +10.60% when stretched, so d ln m/d ln V is 5.19. The net moment changes by −0.011 and +0.010 μB per formula unit.", "Its elastic constants didn't settle whether the structure is mechanically stable, and these results are for it with its symmetry kept.", "The remaining notes are on the crystal's structure and ground state.", "DFT often gives a metal weak moments that the real one lacks, so this one's may not be real."]}, "run_times": {"this_property": ["r²SCAN relaxation in a fixed cell, 10 runs (10 atoms, 256 k-points, spin-polarised): from 2.2 min (1 step) to 8.3 min (5 steps) on 16 vCPUs (Intel Xeon), summing to 51 min."]}}